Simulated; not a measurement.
{"material": "a (001) superlattice of rutile TiO₂ and SiO₂, with 1 and 3 planes of cations in turn, stress-free", "wanted": "its permittivity, soft modes and gap, as a capacitor's dielectric", "series": ["a (001) superlattice of rutile TiO₂ and another oxide, with 1 and 3 planes of cations in turn, stress-free: that oxide changes", "a (hkl) superlattice of rutile TiO₂ and SiO₂, with 1 and 3 planes of cations in turn, stress-free: the layers' plane changes", "a (001) superlattice of rutile TiO₂ and SiO₂, stress-free: the number of planes of each changes"], "method": "Plane-wave PAW DFT in VASP 6.6.1 (a patched build, r10), at 0 K and without spin, in a neutral periodic cell, TiSi₃O₈. It has a cutoff of 600 eV, mostly the GW potentials, a correction for Pulay stress, and 24 k-points, moved a quarter of a step off Γ. The learned potential PET-MAD searched for distortions from 34 shaken starts, and PBEsol relaxed its lowest minimum. Each functional relaxed the atoms and the lattice itself, and went on downhill wherever a vibration at Γ was unstable, alone or with a strain, whose stiffness was taken from the learned potential. So only distortions with this cell's period were tried. Force constants are by central differences: along all 33 directions in PBEsol, and along the soft and polar ones (5 in r²SCAN+rVV10 and 5 in the LDA) in the others, with PBEsol's between the rest. Optical permittivities and Born charges are by perturbation theory, which VASP doesn't have for meta-GGAs. So each permittivity that is labelled r²SCAN+rVV10 has that functional's structure and forces, but PBEsol's optical part and Born charges on that structure. For fields of 1 MV/cm, the atoms are relaxed at fixed strain under the field's forces on their zero-field Born charges, with the symmetry that the field leaves. Gaps are on a finer mesh through Γ. A hybrid's is for the r²SCAN+rVV10 structure, as PBEsol's gap there plus the hybrid's change from it on a coarse mesh. The dielectric-dependent hybrid is PBE0 with its share of exact exchange set to 1 over PBEsol's mean optical permittivity there.", "definitions": "Permittivities are relative and at fixed strain, for one domain with classical ions at 0 K, and have no part from moving walls, hopping defects or carriers. a, b and c are the conventional axes of the ideal rutile structure, as this cell deforms them. Where it shears them, values along a, b and c are along the three perpendicular directions that lie nearest to them. A mean is a third of the trace. A numerical range is for every force constant being 0.1 eV/Å² stiffer or softer, and a permittivity is given as over a value where a direction that carries a dipole is too flat to resolve. The permittivity between two fields is the change in electric displacement over the change in field, each applied to the relaxed cell. An axis's soft mode is the lowest transverse vibration that gives at least a tenth of the ions' permittivity along it, or else the one that gives most. Where several give about a tenth, a slight change in the forces can change which that is. A negative frequency is an imaginary one. A polar distortion is one that allows a polarisation which the ions on their ideal sites wouldn't, and may be only a dopant's off-centring. Shifts are from the nearest ideal sites, less the anions' mean shift. Their polarisation has no part from the electrons, and includes that of the atoms that move around a dopant or vacancy, which isn't ferroelectricity. Space groups hold within 0.012 Å, and coordinations are Hoppe's effective ones. A cell's framework is the bonds of the cations on Ti's sites, up to 1.3 times each one's mean length. The cell counts as its phase while it keeps most of the ideal framework's bonds, gains few others, and keeps roughly its shape, so it may be tilted, distorted, or rebuilt around a dopant.", "known_errors": ["Against measurements, where the first method is judged by marks that were set beforehand. In these checks alone, a cell with any polar distortion counts as having a 1/ε of 0, since none of the measured crystals is ferroelectric.", "1/ε of rutile, anatase, SnO₂ and GeO₂ at room temperature, in r²SCAN+rVV10, PBEsol and the LDA: 7 values are off by a mean 27%, 31% and 21%, or with signs −23%, −31% and −19% (mark 20%). That misses.", "1/ε of rutile, titanates and BaZrO₃ under 50 K, in r²SCAN+rVV10, PBEsol and the LDA: 6 values are off by a mean 32%, 49% and 31%, or with signs −27%, −49% and −2.7% (mark 20%). That misses.", "1/ε between undoped oxides or their axes, in r²SCAN+rVV10, PBEsol and the LDA: 20 changes are off by 23%, 24% and 26% of their mean size (mark 50%); the sign is right in 20, 20 and 20 of 20 (mark 80%). That passes. Scored again afterwards, with each polar cell's own permittivity: 20 changes are off by 24%, 26% and 26% of their mean size; the sign is right in 20, 19 and 20 of 20.", "SrTiO₃'s permittivity between ±1 MV/cm at room temperature, from a fit that is probably extrapolated, and which of two directions in rutile a field lowers more, in r²SCAN+rVV10, PBEsol and the LDA: 1 value is off by 39%, 54% and 17%, or with signs 39%, 54% and 17% (mark 30%); the sign is right in 1, 1 and 1 of 1 (mark 100%). That misses.", "Undoped oxides' soft modes at room temperature, in r²SCAN+rVV10, PBEsol and the LDA: 11 values are off by a mean 17%, 27% and 15%, or with signs −14%, −27% and −9% (mark 15%). That misses.", "Undoped oxides' lattice constants at room temperature, in r²SCAN+rVV10, PBEsol and the LDA: 12 values are off by a mean 0.2%, 0.3% and 1.2%, or with signs −0.2%, −0.3% and −1.2% (mark 0.5%). That passes.", "Undoped oxides' optical permittivity, which for the first method is PBEsol's on its structure, in r²SCAN+rVV10, PBEsol and the LDA: 7 values are off by a mean 15%, 16% and 15%, or with signs 15%, 16% and 15% (mark 10%). That misses.", "Undoped oxides' gaps, mostly optical ones, in HSE06, the dielectric-dependent hybrid, r²SCAN+rVV10, PBEsol and the LDA: 18 values are off by a mean 8%, 6%, 29%, 42% and 40%, or with signs −2.6%, 3.0%, −29%, −42% and −40% (mark 10%); 11 changes are off by 38%, 20%, 38%, 48% and 43% of their mean size (mark 50%); the sign is right in 10, 11, 10, 9 and 10 of 11 (mark 80%). That passes.", "No superlattice has a check against measurements.", "Undoped rutile TiO₂ is much too soft here. Its permittivity in r²SCAN+rVV10 is about 270 along a and 440 along c, against a measured 90 and 167 at room temperature, and 115 and 251 at 4 K (Samara and Peercy). So it probably turns polar too readily with strain or dopants. In PBEsol even the stress-free crystal distorts, by its vibration at (½, ½, ¼), which the real one doesn't.", "A ferroelectric cell's permittivity is that of one frozen domain. So a dopant or strain that makes it more polar can lower it here, and yet raise it at room temperature, by bringing the Curie point nearer. No such permittivity has a check against measurements.", "A finer k-mesh moved a soft mode's force constant by up to 0.1 eV/Å² in rutile, anatase and SrTiO₃, which is about 3% of a permittivity of 100, and 30% of one of 1,000. Equivalent axes can differ by as much. Four cases were repeated whole on finer meshes, which moved their gaps by under 1%.", "In the first 63 repeats in Quantum ESPRESSO, with other potentials, PBEsol's 1/ε differed by a median 3%. Soft crystals differed more: KTaO₃'s permittivity was about 330 here and 2,500 there, and BaO's 109 and 75.", "The learned potential slightly favours polar forms. Of the first 135 cells that were searched again from another seed, two ended lower, by 1 and 4 meV per formula unit. "], "static_permittivity_normal_to_the_layers": {"r²SCAN+rVV10": 16.1, "PBEsol": 16.6, "LDA": 16.2}, "static_permittivity_along_a_b_c": {"r²SCAN+rVV10": [24.5, 24.5, 16.1], "PBEsol": [27.7, 27.7, 16.6], "LDA": [25.5, 25.5, 16.2]}, "mean_static_permittivity": {"r²SCAN+rVV10": 21.7, "PBEsol": 24.0, "LDA": 22.4}, "principal_static_permittivities": {"r²SCAN+rVV10": [16.1, 20.4, 28.5], "PBEsol": [16.6, 20.8, 34.5], "LDA": [16.2, 19.3, 31.7]}, "optical_permittivity_along_a_b_c": {"PBEsol on the r²SCAN+rVV10 structure": [4.38, 4.38, 4.93], "PBEsol": [4.39, 4.39, 4.93], "LDA": [4.35, 4.35, 4.89]}, "normal to the layers": {"static_permittivity's_numerical_range": {"r²SCAN+rVV10": [16.0, 16.1], "PBEsol": [16.5, 16.6], "LDA": [16.1, 16.2]}, "permittivity_between_fields_of_±1_MV_per_cm": {"r²SCAN+rVV10": 16.1, "PBEsol": 16.6, "LDA": 16.2}, "polarisation_gained_in_each_field_uC_per_cm2": {"r²SCAN+rVV10": [1.33, 1.33], "PBEsol": [1.38, 1.38], "LDA": [1.35, 1.35]}, "energy_stored_in_each_field_J_per_cm3": {"r²SCAN+rVV10": [0.67, 0.67], "PBEsol": [0.69, 0.69], "LDA": [0.67, 0.67]}}, "soft_mode_along_a_b_c_per_cm": {"r²SCAN+rVV10": [156, 156, 304], "PBEsol": [136, 136, 292], "LDA": [139, 139, 297]}, "its_share_of_the_ions'_permittivity": {"r²SCAN+rVV10": [0.4, 0.4, 0.12], "PBEsol": [0.46, 0.46, 0.13], "LDA": [0.46, 0.46, 0.12]}, "the_cell's_lowest_and_highest_optical_vibration_per_cm": {"PBEsol": [136, 895]}, "gap_eV": {"r²SCAN+rVV10": 2.22, "PBEsol": 1.74, "LDA": 1.69, "HSE06": 3.64, "dielectric-dependent hybrid": 4.08}, "dielectric-dependent_hybrid's_share_of_exact_exchange": 0.219, "space_group": {"r²SCAN+rVV10": "Cmmm", "PBEsol": "Cmmm", "LDA": "Cmmm"}, "a_b_c_A": {"r²SCAN+rVV10": [4.278, 4.278, 2.751], "PBEsol": [4.297, 4.297, 2.757], "LDA": [4.263, 4.263, 2.743]}, "angles_deg": {"r²SCAN+rVV10": [90.0, 90.0, 89.0], "PBEsol": [90.0, 90.0, 89.1], "LDA": [90.0, 90.0, 89.1]}, "volume_per_formula_unit_A3": {"r²SCAN+rVV10": 25.18, "PBEsol": 25.45, "LDA": 24.92}, "mean_polar_shift_of_Ti_along_a_b_c_A": {"r²SCAN+rVV10": [0.0, 0.0, 0.0], "PBEsol": [0.0, 0.0, 0.0], "LDA": [0.0, 0.0, 0.0]}, "what_explains_them_in_r²SCAN+rVV10": {"by_element": {"Ti": {"mean_bond_A": 1.916, "shortest_bond_A": 1.904, "coordination": 6.0, "largest_shift_A": 0.0, "mean_PBEsol_born_charge_along_a_b_c_e": [5.17, 5.17, 6.06]}, "Si": {"mean_bond_A": 1.79, "shortest_bond_A": 1.757, "coordination": 6.0, "largest_shift_A": 0.03, "mean_PBEsol_born_charge_along_a_b_c_e": [4.08, 4.08, 4.45]}, "O": {"largest_shift_A": 0.1, "mean_PBEsol_born_charge_along_a_b_c_e": [-2.18, -2.18, -2.43]}}, "framework's_bonds": {"ideal": 24, "lost": 0, "new": 0}, "valence_edge": {"over_the_mean_potential_at_the_oxygen_cores_eV": 123.37, "elements'_shares": {"O": 0.99}}, "conduction_edge": {"over_the_mean_potential_at_the_oxygen_cores_eV": 125.58, "elements'_shares": {"Ti": 0.88, "O": 0.07, "Si": 0.05}}}, "changes": {"from": "rutile TiO₂, stress-free", "1000 over the mean static permittivity": {"r²SCAN+rVV10": 43.0, "PBEsol": 39.6, "LDA": 40.5, "methods_agree_on_the_sign": "yes"}, "the gap, in eV": {"r²SCAN+rVV10": 0.01, "PBEsol": -0.13, "LDA": -0.15, "HSE06": 0.24, "dielectric-dependent hybrid": 1.08, "methods_agree_on_the_sign": "no"}}, "second_code": {"method": "PBEsol in Quantum ESPRESSO 7.5, with PseudoDojo's norm-conserving potentials at 100 Ry, on VASP's PBEsol structure and k-points. It has its own optical permittivity, Born charges and forces, with the ions free only along VASP's responses to fields. A negative inverse means that this structure is unstable there.", "1000_over_each_principal_static_permittivity": {"VASP": [28.9, 48.1, 60.3], "Quantum ESPRESSO": [30.4, 48.8, 60.7]}, "mean_optical_permittivity": {"VASP": 4.57, "Quantum ESPRESSO": 4.51}, "its_pressure_less_VASP's_GPa": -1.6}, "r²SCAN+rVV10_structure": {"cell_A": [[4.278, 0.036, 0.0], [0.036, 4.278, 0.0], [0.0, 0.0, 5.503]], "fractional_positions": {"Ti": "0.0000 0.0000 0.0000", "Si": "0.5000 0.5000 0.2559; 0.0000 0.0000 0.5000; 0.5000 0.5000 0.7441", "O": "0.3182 0.3182 0.0000; 0.6818 0.6818 0.0000; 0.2011 0.7989 0.2678; 0.7989 0.2011 0.2678; 0.3051 0.3051 0.5000; 0.6949 0.6949 0.5000; 0.2011 0.7989 0.7322; 0.7989 0.2011 0.7322"}}, "run_times": ["a search with the learned potential PET-MAD (12 atoms): 43 s on 16 vCPUs (Intel Xeon).", "PBEsol permittivity and Born charges by perturbation theory in Quantum ESPRESSO (12 atoms): 389 s on 16 vCPUs (AMD EPYC).", "PBEsol forces on displaced atoms in Quantum ESPRESSO, 3 runs (12 atoms): 92 to 128 s each on 16 vCPUs (AMD EPYC)."]}